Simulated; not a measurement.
{"title": "Later ligand exchange, on hydroxylated α-Al₂O₃(0001), with 15.3 bridging OH per nm²: first CoCp₂ binds at O–H and loses Cp as CpH; and in this step the grafted group loses Cp as CpH to another O–H", "sort": "later ligand exchange", "process": "Steps of this sort occur in a precursor's half-cycle of atomic layer deposition. These molecules and this surface are one of many combinations that were calculated for comparison, and need not be a working process.", "equation": "O–H* + O–Co(C₅H₅)* → (O)₂Co* + CpH", "notation": "A star marks what is bound to the surface. The atoms before a grafted atom count the surface's hydrogens that its ligands have taken, and it may be bonded to more. Cp is cyclopentadienyl.", "surface": "hydroxylated α-Al₂O₃(0001), with 15.3 bridging OH per nm², carrying the product of O–H* + CoCp₂ → O–Co(C₅H₅)* + CpH. Its Co atom is bonded to one O and two OH of the face's own", "molecules": ["CoCp₂, bis(cyclopentadienyl)cobalt", "CpH, cyclopentadiene"], "series": [{"series": "on several surfaces: first CoCp₂ binds at X–H and loses Cp as CpH; and in this step the grafted group loses Cp as CpH to another X–H", "what_changes": "the surface", "here": "hydroxylated α-Al₂O₃(0001), with 15.3 bridging OH per nm²"}, {"series": "on hydroxylated α-Al₂O₃(0001), with 15.3 bridging OH per nm²: first M(C₅H₅)₂ binds at O–H and loses Cp as CpH; and in this step the grafted group loses Cp as CpH to another O–H", "what_changes": "the central atom M", "here": "Co"}, {"series": "on hydroxylated α-Al₂O₃(0001), with 15.3 bridging OH per nm²: CoCp₂ loses one Cp after another, the first as it arrives from the gas", "what_changes": "the number of ligands already lost", "here": 1}], "method": {"slab": "The slab was cut from the bulk crystal, with 4 Al–O₃–Al layers, of which the lowest is held. Each outer Al was replaced by three H. Its back is bare and relaxed. The cell has r²SCAN+rVV10's own lattice constants. For this record DFT relaxed all but the 35 held atoms of the slab's 164 (Al₄₉CoC₅H₂₅O₈₄), in a periodic cell of 12.58 by 12.58 Å at 120° (1.37 nm²) that is 25 Å high.", "dft": "Plane-wave PAW DFT in our DFT code, with a cutoff of 540 eV (around which the plane waves fade out), the Γ point alone, Gaussian smearing of 0.01 eV and a dipole correction. Each gas is one molecule in a box, at the same cutoff. Structures were converged on r²SCAN+rVV10's own forces, to 0.03 eV/Å unless a doubt says otherwise, by our optimiser, in which a learned potential only chooses the next point. Each energy is then a single point with a search for lower electronic states, magnetic ones included. The values in HSE06-D3(BJ), rev-vdW-DF2, RPBE and ωB97M-V are such single points on r²SCAN+rVV10's structures, and not those methods' own minima or saddles. RPBE has no dispersion term, so can put a state that dispersion binds, as it does a large adsorbed molecule, far too high.", "search": "Paths were searched with the potential PET-MAD (PET-MAD-S 1.6, learned from r²SCAN without spin), with D3(BJ) added. From 18 choices of reacting atoms it relaxed 211 poses with the bonds half made, tried to climb from 32 of them to saddles, and drove the bonds from 20 other starts, and found 46 paths, repeats included. The choices were of these sorts: at an OH bonded to two Al and one Co, with that group's own hydrogen; at an OH bonded to two Al, with that group's own hydrogen; at an OH bonded to two Al, with the proton of a neighbour, an OH bonded to two Al; at an OH bonded to two Al and one Co, with the proton of a neighbour, an OH bonded to two Al; at an OH bonded to two Al and one Co, with the proton of a neighbour, an OH bonded to two Al and one Co. A second learned potential made 165 further searches for saddles. The path that is given began as the second potential's proposal. 9 of the lowest paths were then tried in DFT. The record gives one that runs downhill from the gas if there is one, and otherwise the lowest, preferring those without side reactions. Each saddle has a negative curvature in DFT, and was followed down on both sides. A lower path, or another reaction altogether, may exist.", "zero_point_terms": "They are harmonic, from the vibrations of 15 atoms at and around the reacting bonds, with all the others held. Each is for r²SCAN+rVV10's own states, and needn't suit a method whose value is between others.", "warnings": "The optimiser's points go through the program's interface for dynamics, which can warn of a trajectory's energy whenever the search jumps to an unrelated structure. A real change of electronic state at a given structure shows against its single point, and is then listed as a doubt."}, "known_errors": ["This sort of step missed our check against measurements. Against 4 measured apparent activation energies, of silanes with silica's OH and of water with Al–CH₃, with zero-point terms added, r²SCAN+rVV10 was off by 0.27 eV on average (31% of their mean size), and too low in 2. On the same structures the error was 0.26 eV (30%) in HSE06-D3(BJ), 0.28 eV (33%) in rev-vdW-DF2, 0.48 eV (56%) in RPBE. Of 5 differences over 0.3 eV between those cases, r²SCAN+rVV10 had the right sign in 3, and was off by 0.45 eV (55%) on average. One reference was measured in supercritical CO₂, and one is our slope through two measured rates. No barrier of a metal precursor, or on a nitride, was checked. As a rough test of energies, one molecule's ligand exchanges in r²SCAN+rVV10 released this share of a whole cycle's measured heat, which includes the film's condensation: 72% for Al₂O₃.", "In 97 random steps of this kind, searched with one potential, a second search with twice the tries found a path more than 0.1 eV lower, or one with no barrier, in 16, where barriers averaged 0.9 eV. Three slower ones hadn't ended, and neither search can find a mechanism that wasn't among its routes.", "On our structures, mostly of non-metals, VASP's single points repeated 133 of r²SCAN+rVV10's barriers to 0.008 eV on average (1% of their mean size), and 159 reaction energies to 0.012 eV (1%). A finer k-mesh moved such values by under 0.01 eV on average (under 1%), and by 0.17 eV at most.", "Energies are electronic ones, extrapolated to no smearing, with no zero-point, thermal or entropy terms and no spin–orbit coupling. They hold for this slab and coverage, and the slab's size wasn't varied for this case."], "doubts": ["Some of these results are doubtful; see the notes after them."], "reacting_bonds": {"site_and_mechanism": "at an OH bonded to two Al and one Co, with the proton of a neighbour, an OH bonded to two Al", "bonds_to_form": ["H134–C155"], "bonds_to_break": ["O113–H134"], "bonds_free_to_break_or_stay": ["Co154–C155", "Co154–C156", "Co154–C157", "Co154–C158", "Co154–C159"]}, "outcome": "One saddle was found on the path. The path's largest rise is from the surface before the step to the products apart.", "values": [{"quantity": "barrier", "definition": "The energy of the saddle less that of the surface before the step.", "eV": {"r²SCAN+rVV10": 1.39, "HSE06-D3(BJ)": 1.58, "rev-vdW-DF2": 1.25, "RPBE": 1.53, "ωB97M-V": 1.86}, "agreement": "The slab's 4 methods with dispersion span 0.61 eV, or 44% of r²SCAN+rVV10's value.", "zero_point_term_to_add_eV": {"r²SCAN+rVV10": -0.13}}, {"quantity": "reverse barrier", "definition": "The energy of the saddle less that of the path's end.", "eV": {"r²SCAN+rVV10": 0.55, "HSE06-D3(BJ)": 0.35, "rev-vdW-DF2": 0.63, "RPBE": 0.75, "ωB97M-V": 0.47}, "agreement": "The slab's 4 methods with dispersion span 0.28 eV, or 51% of r²SCAN+rVV10's value.", "zero_point_term_to_add_eV": {"r²SCAN+rVV10": -0.14}}, {"quantity": "largest rise", "definition": "Each method's own largest rise from one state to a later one, between the reactants and the products, among the states that it calculated. In r²SCAN+rVV10 it's from the surface before the step to the products apart.", "eV": {"r²SCAN+rVV10": 2.6, "HSE06-D3(BJ)": 2.6, "rev-vdW-DF2": 2.25, "RPBE": 1.65, "ωB97M-V": 2.69}, "agreement": "The slab's 4 methods with dispersion span 0.44 eV, or 17% of r²SCAN+rVV10's value.", "zero_point_term_to_add_eV": {"r²SCAN+rVV10": -0.04}}, {"quantity": "reaction energy", "definition": "The energy of the products apart less that of the surface before the step. It's negative where the step releases energy. The surface after was relaxed from this path's end, and may not be in its lowest form.", "eV": {"r²SCAN+rVV10": 2.6, "HSE06-D3(BJ)": 2.6, "rev-vdW-DF2": 2.25, "RPBE": 1.65, "ωB97M-V": 2.69}, "agreement": "The slab's 4 methods with dispersion agree on the sign, and span 0.44 eV, or 17% of r²SCAN+rVV10's value. RPBE, without dispersion, has the same sign as r²SCAN+rVV10.", "zero_point_term_to_add_eV": {"r²SCAN+rVV10": -0.04}}, {"quantity": "reaction energy to the lowest product found", "definition": "The same equation's energy, to the lowest product of a separate search over sites and conformers, which a learned potential proposed and DFT relaxed. No path to that product was calculated. This case's series take this value. Its route or site, before it relaxed: with the Co set on two O of the face's, in a search over the places beside its anchor. In it O114 is bonded to H135, Al110 and Al100; O128 is bonded to H150, Al109 and Al100; O132 is bonded to Al106, Co154 and Al104; Co154 is bonded to O132, O121 and O113.", "eV": {"r²SCAN+rVV10": 1.83, "HSE06-D3(BJ)": 1.77, "rev-vdW-DF2": 1.56, "RPBE": 1.11, "ωB97M-V": 1.88}, "agreement": "The slab's 4 methods with dispersion agree on the sign, and span 0.32 eV, or 17% of r²SCAN+rVV10's value. RPBE, without dispersion, has the same sign as r²SCAN+rVV10."}, {"quantity": "reaction energy before anything leaves", "definition": "The energy of the path's end less that of the surface before the step.", "eV": {"r²SCAN+rVV10": 0.84, "HSE06-D3(BJ)": 1.23, "rev-vdW-DF2": 0.62, "RPBE": 0.78, "ωB97M-V": 1.39}, "agreement": "The slab's 4 methods with dispersion agree on the sign, and span 0.77 eV, or 92% of r²SCAN+rVV10's value. RPBE, without dispersion, has the same sign as r²SCAN+rVV10.", "zero_point_term_to_add_eV": {"r²SCAN+rVV10": 0.01}}, {"quantity": "desorption energy of what leaves", "definition": "The energy of the products apart less that of the path's end. It includes the surface's relaxation afterwards, and no barrier to it was searched for.", "eV": {"r²SCAN+rVV10": 1.75, "HSE06-D3(BJ)": 1.37, "rev-vdW-DF2": 1.63, "RPBE": 0.87, "ωB97M-V": 1.3}, "agreement": "The slab's 4 methods with dispersion agree on the sign, and span 0.45 eV, or 26% of r²SCAN+rVV10's value. RPBE, without dispersion, has the same sign as r²SCAN+rVV10.", "zero_point_term_to_add_eV": {"r²SCAN+rVV10": -0.05}}], "rate_constants": {"about": "log₁₀ of rates in s⁻¹ over one saddle at one site, by harmonic transition-state theory. Each takes its method's energies, and r²SCAN+rVV10's quantum vibrations of the atoms that the zero-point terms cover, with those under 50 cm⁻¹ raised to that. The spread is that of the methods with dispersion. It isn't the whole error, since tunnelling, other paths, anharmonic motion and the other atoms' entropy are left out. None is given where a barrier is too low for the theory, or from a molecule that the method binds by under 3kT. They haven't been checked against measurements, and aren't rates of growth or etching.", "tables": [{"of": "From the surface before the step over the saddle. The products lie above this saddle, so the whole step can be far slower.", "rates": [{"celsius": 100, "log10_per_second": {"r²SCAN+rVV10": -5.0, "HSE06-D3(BJ)": -7.5, "rev-vdW-DF2": -3.1, "RPBE": -7.0, "ωB97M-V": -11.4}, "spread_in_decades": 8.3}, {"celsius": 200, "log10_per_second": {"r²SCAN+rVV10": -1.4, "HSE06-D3(BJ)": -3.4, "rev-vdW-DF2": 0.1, "RPBE": -2.9, "ωB97M-V": -6.5}, "spread_in_decades": 6.6}, {"celsius": 300, "log10_per_second": {"r²SCAN+rVV10": 0.9, "HSE06-D3(BJ)": -0.7, "rev-vdW-DF2": 2.2, "RPBE": -0.3, "ωB97M-V": -3.2}, "spread_in_decades": 5.4}, {"celsius": 400, "log10_per_second": {"r²SCAN+rVV10": 2.6, "HSE06-D3(BJ)": 1.2, "rev-vdW-DF2": 3.6, "RPBE": 1.5, "ωB97M-V": -1.0}, "spread_in_decades": 4.6}]}, {"of": "Backwards from the path's end over the saddle. The molecule can desorb instead, so this doesn't rank gases by how readily they react.", "rates": [{"celsius": 100, "log10_per_second": {"r²SCAN+rVV10": 7.0, "HSE06-D3(BJ)": 9.6, "rev-vdW-DF2": 5.9, "RPBE": 4.2, "ωB97M-V": 8.0}, "spread_in_decades": 3.7}, {"celsius": 200, "log10_per_second": {"r²SCAN+rVV10": 8.2, "HSE06-D3(BJ)": 10.3, "rev-vdW-DF2": 7.3, "RPBE": 6.1, "ωB97M-V": 9.0}, "spread_in_decades": 3.0}, {"celsius": 300, "log10_per_second": {"r²SCAN+rVV10": 9.0, "HSE06-D3(BJ)": 10.8, "rev-vdW-DF2": 8.3, "RPBE": 7.2, "ωB97M-V": 9.7}, "spread_in_decades": 2.5}, {"celsius": 400, "log10_per_second": {"r²SCAN+rVV10": 9.6, "HSE06-D3(BJ)": 11.1, "rev-vdW-DF2": 9.0, "RPBE": 8.1, "ωB97M-V": 10.2}, "spread_in_decades": 2.1}]}]}, "notes": ["HSE06-D3(BJ)'s values are less sure, since the program warned of the surface before the step, the saddle and the path's end (dispersion reference change)."], "states": {"about": "All of these are r²SCAN+rVV10's, unless a key names another method. An atom's number is its place in the cell, and a bonded neighbour is any atom within about 1.3 times the sum of the covalent radii, which at a saddle can be a mere contact. Energies count from the surface before the step, with any arriving gas far away. An imaginary wavenumber is from DFT's curvature along a direction that the optimiser's model gave, so its size is a lower limit. Atoms' moments are Hirshfeld's. A slab's gap and edges are those of the whole thin slab at its k-points, surface states and underside included, so they aren't the material's own. Where a molecule has no bound empty level, its LUMO is a state of its box. The dipole is the whole cell's, and is positive where its positive end is on top.", "in_order": [{"state": "the surface before the step", "is": "a minimum", "energy_eV": 0.0, "lengths_Å": {"H134–C155": 5.18, "O113–H134": 0.96, "Co154–C155": 2.21, "Co154–C156": 2.17, "Co154–C157": 2.22, "Co154–C158": 2.32, "Co154–C159": 2.32}, "bonded_neighbours_Å": {"O113": "H134 0.96, Al109 1.82, Al99 1.94", "H134": "O113 0.96", "Co154": "O121 1.91, O128 2.14, O114 2.21, C156 2.17, C155 2.21, C157 2.22, C159 2.32, C158 2.32", "C155": "H160 1.08, C159 1.42, C156 1.42, Co154 2.21", "C156": "H161 1.08, C157 1.42, C155 1.42, Co154 2.17", "C157": "H162 1.08, C158 1.42, C156 1.42, Co154 2.22", "C158": "H163 1.08, C159 1.41, C157 1.42, Co154 2.32", "C159": "H164 1.08, C158 1.41, C155 1.42, Co154 2.32"}, "bader_charges_e": {"O113": -1.44, "H134": 0.57, "Co154": 1.21, "C155": -0.14, "C156": -0.15, "C157": -0.14, "C158": -0.12, "C159": -0.11}, "moments_muB": {"cell": 3.0, "Co154": 2.51}, "gap_eV": {"r²SCAN+rVV10": 1.82, "HSE06-D3(BJ)": 3.93}, "band_edges_from_the_vacuum_eV": {"r²SCAN+rVV10": {"highest_filled": -4.21, "lowest_empty": -2.38}, "HSE06-D3(BJ)": {"highest_filled": -5.07, "lowest_empty": -1.14}}, "dipole_e_Å": 0.36}, {"state": "the path's start", "is": "a minimum", "energy_eV": 0.0, "lengths_Å": {"H134–C155": 3.2, "O113–H134": 0.97, "Co154–C155": 2.17, "Co154–C156": 2.23, "Co154–C157": 2.32, "Co154–C158": 2.32, "Co154–C159": 2.21}, "other_bonds_since_the_reactants": "O113–Co154 formed, and O114–Co154 parted"}, {"state": "the saddle", "is": "a saddle", "energy_eV": 1.39, "lengths_Å": {"H134–C155": 1.3, "O113–H134": 1.41, "Co154–C155": 2.83, "Co154–C156": 3.22, "Co154–C157": 2.84, "Co154–C158": 2.14, "Co154–C159": 2.21}, "angles_deg": {"O113–H134–C155": 158, "Co154–C155–H134": 53}, "imaginary_wavenumber_per_cm": 1062, "bonded_neighbours_Å": {"O113": "Al109 1.82, Al99 1.97, Co154 1.95", "H134": "C155 1.30", "Co154": "O121 1.81, O113 1.95, O128 2.16, C158 2.14, C159 2.21", "C155": "H160 1.09, H134 1.30, C156 1.45, C159 1.46", "C156": "H161 1.08, C157 1.37, C155 1.45", "C157": "H162 1.08, C156 1.37, C158 1.45", "C158": "H163 1.09, C159 1.41, C157 1.45, Co154 2.14", "C159": "H164 1.08, C158 1.41, C155 1.46, Co154 2.21"}, "bader_charges_e": {"O113": -1.45, "H134": 0.38, "Co154": 1.24, "C155": -0.16, "C156": -0.05, "C157": -0.06, "C158": -0.18, "C159": -0.15}, "moments_muB": {"cell": 3.0, "Co154": 2.54, "O121": 0.17}, "gap_eV": {"r²SCAN+rVV10": 1.64, "HSE06-D3(BJ)": 3.92}, "dipole_e_Å": 0.74, "other_bonds_since_the_reactants": "O114–Co154 parted"}, {"state": "the path's end", "is": "a minimum", "energy_eV": 0.84, "lengths_Å": {"H134–C155": 1.1, "O113–H134": 2.74, "Co154–C155": 2.92, "Co154–C156": 3.22, "Co154–C157": 2.83, "Co154–C158": 2.07, "Co154–C159": 2.09}, "bonded_neighbours_Å": {"O113": "Al109 1.81, Al99 1.91, Co154 1.83", "H134": "C155 1.10", "Co154": "O113 1.83, O121 1.84, O128 2.10, C158 2.07, C159 2.09", "C155": "H134 1.10, H160 1.10, C156 1.50, C159 1.51", "C156": "H161 1.08, C157 1.35, C155 1.50", "C157": "H162 1.08, C156 1.35, C158 1.47", "C158": "H163 1.08, C159 1.40, C157 1.47, Co154 2.07", "C159": "H164 1.08, C158 1.40, C155 1.51, Co154 2.09"}, "bader_charges_e": {"O113": -1.45, "H134": 0.07, "Co154": 1.28, "C155": 0.03, "C156": -0.04, "C157": -0.03, "C158": -0.15, "C159": -0.16}, "moments_muB": {"cell": 3.0, "Co154": 2.45, "O113": 0.22, "O121": 0.15}, "gap_eV": {"r²SCAN+rVV10": 1.68, "HSE06-D3(BJ)": 3.57}, "dipole_e_Å": 1.02, "other_bonds_since_the_reactants": "O113–Co154 formed, and O114–Co154 parted"}, {"state": "the surface after the step", "is": "a minimum", "bonded_neighbours_Å": {"O113": "Al109 1.81, Al99 1.91, Co154 1.82", "Co154": "O121 1.79, O113 1.82, O128 2.09"}, "bader_charges_e": {"O113": -1.47, "Co154": 1.17}, "moments_muB": {"cell": 3.0, "Co154": 2.57, "O121": 0.16, "O113": 0.15}, "gap_eV": {"r²SCAN+rVV10": 1.39, "HSE06-D3(BJ)": 3.7}, "band_edges_from_the_vacuum_eV": {"r²SCAN+rVV10": {"highest_filled": -4.07, "lowest_empty": -2.69}, "HSE06-D3(BJ)": {"highest_filled": -5.51, "lowest_empty": -1.82}}, "dipole_e_Å": 0.91, "other_bonds_since_the_reactants": "O113–Co154 formed, and O114–Co154 parted"}, {"state": "the leaving gas", "is": "a molecule of C₅H₆", "lengths_Å": {"H134–C155": 1.1}, "bonded_neighbours_Å": {"H134": "C155 1.10", "C155": "H160 1.10, H134 1.10, C159 1.50, C156 1.50", "C156": "H161 1.08, C157 1.35, C155 1.50", "C157": "H162 1.08, C156 1.35, C158 1.46", "C158": "H163 1.08, C159 1.35, C157 1.46", "C159": "H164 1.08, C158 1.35, C155 1.50"}, "bader_charges_e": {"H134": 0.03, "C155": 0.02, "C156": -0.05, "C157": -0.04, "C158": -0.04, "C159": -0.05}, "homo_lumo_gap_eV": {"r²SCAN+rVV10": 4.15, "HSE06-D3(BJ)": 5.0}}]}, "structures": {"about": "Positions in Å of the reacting groups and the atoms that hold them, with the vacuum along +z. The slab is periodic in its plane, so two bonded atoms may be printed a cell apart. The minima and saddles are r²SCAN+rVV10's.", "the path's start": "Al99 2.69 0.51 11.35; Al109 3.62 3.14 11.68; O113 2.53 2.07 12.73; H134 3.08 1.60 13.37; Co154 1.73 3.68 14.00; C155 2.76 3.54 15.90; C156 1.80 2.50 15.89; C157 0.51 3.09 15.88; C158 0.67 4.49 15.89; C159 2.06 4.78 15.89; H160 3.84 3.42 15.97; H161 2.01 1.44 15.91; H162 -0.43 2.55 15.85; H163 -0.13 5.21 15.84; H164 2.50 5.76 15.93", "the saddle": "Al99 2.69 0.53 11.44; Al109 3.62 3.09 11.69; O113 2.53 2.04 12.69; H134 3.16 1.66 13.90; Co154 1.72 3.44 13.78; C155 3.44 1.67 15.17; C156 2.32 0.86 15.60; C157 1.28 1.67 15.95; C158 1.72 3.04 15.88; C159 3.07 3.05 15.49; H160 4.47 1.33 15.22; H161 2.30 -0.22 15.53; H162 0.28 1.35 16.20; H163 1.17 3.90 16.26; H164 3.74 3.90 15.51", "the path's end": "Al99 2.68 0.54 11.44; Al109 3.62 3.08 11.67; O113 2.48 2.04 12.60; H134 3.97 1.62 14.86; Co154 1.81 3.35 13.70; C155 3.31 1.86 15.71; C156 2.16 0.90 15.76; C157 1.00 1.57 15.73; C158 1.26 3.01 15.67; C159 2.64 3.21 15.61; H160 3.93 1.80 16.61; H161 2.29 -0.18 15.75; H162 0.01 1.13 15.71; H163 0.51 3.77 15.87; H164 3.15 4.13 15.85"}, "notes_on_the_results": {"doubts": ["This path's product lies 0.8 eV above the lowest that was found in r²SCAN+rVV10, so the rise to it is this path's alone, and the step's may be far lower."]}, "run_times": ["search for the lowest product with the learned potential PET-MAD and D3(BJ), 2 runs (164 to 175 atoms): 550 to 847 s each on 16 vCPUs (AMD EPYC).", "first guesses at the step's saddles with the learned potential PET-MAD and D3(BJ), 2 runs (164 to 175 atoms): 563 to 937 s each on 16 vCPUs (AMD EPYC, Intel Xeon).", "relaxations with a learned potential, and not DFT, 2 runs (153 to 164 atoms): 10 to 49 s each on one shared H100.", "checks of the proposed structures with the learned potential PET-MAD and D3(BJ), 3 runs (164 to 175 atoms): 105 to 470 s each on 8 vCPUs (AMD EPYC, Intel Xeon).", "r²SCAN+rVV10 relaxation in our DFT code, with the learned potential PET-MAD choosing the steps, 14 runs (153 to 164 atoms): 35 to 887 s each on 16 vCPUs (AMD EPYC, Intel Xeon, Intel Xeon 6975P-C, Intel Xeon Platinum 8259CL).", "r²SCAN+rVV10 single point in our DFT code, with a search for lower electronic states, 17 runs (153 to 164 atoms): 46 to 989 s each on 16 vCPUs (AMD EPYC, Intel Xeon).", "r²SCAN+rVV10 relaxation of a molecule in our DFT code, with the learned potential PET-MAD choosing the steps (21 atoms): 61 s on 16 vCPUs (AMD EPYC).", "r²SCAN+rVV10 single point of a molecule in our DFT code, with a search for lower electronic states (21 atoms): 43 s on 16 vCPUs (Intel Xeon).", "relaxations with the learned potential PET-MAD and D3(BJ), 2 runs (153 to 164 atoms): 173 to 201 s each on 16 vCPUs (AMD EPYC).", "search for the step's paths with the learned potential PET-MAD and D3(BJ) (164 atoms): 5,020 s on 16 vCPUs (AMD EPYC).", "searches for saddles and their ends with a learned potential, and not DFT, 3 runs (164 atoms): 30 to 232 s each on one shared H100.", "turning groups about their bonds, with no energies: 2 s on 4 vCPUs (AMD EPYC).", "r²SCAN+rVV10 search for saddles and their ends in our DFT code, with the learned potential PET-MAD choosing the steps (164 atoms): 7,111 s on 16 vCPUs (AMD EPYC).", "r²SCAN+rVV10 relaxation of a molecule in our DFT code, with the learned potential PET-MAD choosing the steps, 2 runs (11 atoms): 42 to 46 s each on 8 vCPUs (AMD EPYC, Intel Xeon).", "r²SCAN+rVV10 single point of a molecule in our DFT code, with a search for lower electronic states, 2 runs (11 atoms): 48 to 53 s each on 8 vCPUs (AMD EPYC).", "rev-vdW-DF2 single point in our DFT code, with a search for lower electronic states, 2 runs (153 to 164 atoms): 138 to 237 s each on 16 vCPUs (Intel Xeon).", "RPBE single point in our DFT code, with a search for lower electronic states, 2 runs (153 to 164 atoms): 61 to 113 s each on 16 vCPUs (AMD EPYC, Intel Xeon).", "HSE06-D3(BJ) single point in our DFT code, with a search for lower electronic states, 2 runs (153 to 164 atoms): 28 to 50 s each on one H100.", "ωB97M-V single point in our DFT code, with a search for lower electronic states, 2 runs (153 to 164 atoms): 66 to 83 s each on one H100.", "rev-vdW-DF2 single point of a molecule in our DFT code, with a search for lower electronic states (11 atoms): 31 s on 8 vCPUs (Intel Xeon).", "RPBE single point of a molecule in our DFT code, with a search for lower electronic states (11 atoms): 11 s on 8 vCPUs (Intel Xeon).", "HSE06-D3(BJ) single point of a molecule in our DFT code, with a search for lower electronic states (11 atoms): 34 s on 8 vCPUs (Intel Xeon).", "ωB97M-V single point of a molecule in our DFT code, with a search for lower electronic states (11 atoms): 134 s on 8 vCPUs (Intel Xeon).", "rev-vdW-DF2 single points on 3 structures in our DFT code, with a search for lower electronic states (164 atoms): 420 s on 16 vCPUs (AMD EPYC).", "RPBE single points on 3 structures in our DFT code, with a search for lower electronic states (164 atoms): 229 s on 16 vCPUs (AMD EPYC).", "HSE06-D3(BJ) single points on 3 structures in our DFT code, with a search for lower electronic states (164 atoms): 89 s on one H100.", "ωB97M-V single points on 3 structures in our DFT code, with a search for lower electronic states (164 atoms): 210 s on one H100.", "r²SCAN+rVV10 force constants by finite differences in our DFT code, 4 runs (153 to 164 atoms): 633 to 3,912 s each on 16 vCPUs (AMD EPYC, Intel Xeon).", "r²SCAN+rVV10 force constants by finite differences in our DFT code (11 atoms): 368 s on 8 vCPUs (Intel Xeon)."]}